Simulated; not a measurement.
{"formula": "C4H6FN3Zn", "space_group": "I-42d", "property": "band gap under pressure", "method": {"name": "r²SCAN+rVV10, from cells of slightly less and more volume with the shape and atoms relaxed, at 0 K", "program": "dft", "known_error": "In our tests of r²SCAN on nine mostly stiff crystals without moments, the gap's dE/d ln V was on average 1.0 eV from the measured one and its dE/dP 7 meV per GPa, though a soft crystal's error per GPa can be many times that."}, "notes": ["The remaining notes are on the crystal's structure and ground state.", "The gap in r²SCAN+rVV10 is typically 20 to 30% too narrow, by our tests."], "structure": {"cell": {"a": 13.33, "c": 6.452}, "sites": [["Zn", "8d", 0.1924, 0.25, 0.125], ["C", "16e", 0.0103, 0.1543, 0.7933], ["C", "16e", 0.0215, 0.7113, 0.2704], ["N", "8d", 0.0411, 0.25, 0.125], ["N", "16e", 0.1165, 0.7259, 0.2186], ["H", "16e", 0.0265, 0.0764, 0.8344], ["H", "16e", 0.0493, 0.6559, 0.5722], ["H", "16e", 0.0789, 0.1849, 0.7275], ["F", "8d", 0.6849, 0.25, 0.125]], "relaxed_in": "r²SCAN+rVV10", "starting_structure": "a measured one from the Crystallography Open Database"}, "values": {"gap_slope_with_pressure_meV_per_GPa": -99.1, "gap_slope_with_log_volume_eV": 3.86, "least_direct_gap_slope_with_log_volume_eV": 3.89, "hydrostatic_bulk_modulus_GPa": 38.9}, "ground_state": {"method": "r²SCAN+rVV10", "program": "dft", "energy_above_hull_meV_per_atom": 111, "band_gap_eV": 5.17, "magnetic_order": "none"}, "notes_on_the_results": {"notes": ["With 2% less and more volume (steps of 0.02 in ln V), and the shape and atoms relaxed, the pressure changes by +0.81 and −0.74 GPa, which is a bulk modulus of 38.9 GPa. Each 1% of volume changes a by 0.26% and c by 0.49%.", "The r²SCAN+rVV10 gap changes by −76 meV when squeezed and by +78 meV when stretched, so dE/d ln V is 3.86 eV and dE/dP is −99.1 meV per GPa.", "The least direct gap changes by −76 meV when squeezed and by +79 meV when stretched, so its dE/d ln V is 3.89 eV and its dE/dP is −100.0 meV per GPa."]}, "run_times": {"this_property": ["r²SCAN+rVV10 relaxation in a fixed cell, 7 runs (60 atoms, 81 k-points): from 22 s (2 steps) to 67 s (8 steps) on 16 vCPUs (AMD EPYC), summing to 4.8 min.", "r²SCAN+rVV10 single point with band energies, 3 runs (60 atoms, 24 k-points, bands at 31 k-points): 21 to 27 s each on 16 vCPUs (AMD EPYC), summing to 71 s.", "Together these used 95 vCPU-minutes."]}}